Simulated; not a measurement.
{"title": "On ZnF₂(110) with one added ZnF₂ unit, one Zn atom takes 2 PMe₃", "sort": "ligand addition", "process": "A model of a step in thermal atomic layer etching. Materials and reagents are varied systematically, so this pair needn't be a known or workable etch.", "surface": "ZnF₂(110) with one added ZnF₂ unit. The reacting atom is the added Zn. It starts with 5 F as neighbours, of which no F is terminal.", "notation": "Each energy is that of its equation's right side less the left, so it's negative where energy is released. What isn't in square brackets is a gas. PMe₃ is trimethylphosphine.", "series": [{"series": "On fluorides and fluorinated surfaces, a metal atom takes 2 PMe₃", "what_changes": "the surface", "here": "ZnF₂(110) with one added ZnF₂ unit"}, {"series": "On ZnF₂(110) with one added ZnF₂ unit, one Zn atom takes 2 of a neutral base", "what_changes": "the ligand", "here": "PMe₃"}, {"series": "On ZnF₂(110) with one added ZnF₂ unit, one Zn atom takes one PMe₃ after another", "what_changes": "their number", "here": 2}], "method": {"slab": "The slab was cut from the crystal, at r²SCAN+rVV10's lattice, as a stoichiometric and nonpolar one whose ending the learned potential PET-MAD chose. Both its sides were relaxed in r²SCAN+rVV10 before its lowest atoms were held. One formula unit was then put on top, in the lowest place that the potential found, as a model of a rough surface. For this record DFT relaxed all but the 40 held atoms of the slab's 147 (Zn₄₉F₉₈), in a periodic cell of 13.24 by 14.13 Å at 62° (1.65 nm²) that is 30 Å high.", "dft": "Plane-wave PAW DFT in our DFT code, with a cutoff of 570 eV (around which the plane waves fade out), the Γ point alone, Gaussian smearing of 0.02 eV and a dipole correction. Each gas is one molecule in a box, at the same cutoff. Structures were converged on r²SCAN+rVV10's own forces, to 0.03 eV/Å unless a doubt says otherwise, by our optimiser, in which a learned potential only chooses the next point. Each energy is then a single point with a search for lower electronic states, magnetic ones included. The values in HSE06-D3(BJ), rev-vdW-DF2, RPBE and ωB97M-V are such single points on r²SCAN+rVV10's structures, and not those methods' own minima or saddles. RPBE has no dispersion term, so can put a state that dispersion binds, as it does a large adsorbed molecule, far too high.", "search": "Each changed surface was searched with the potential PET-MAD-S 1.6, learned from r²SCAN without spin, with D3(BJ) added, in 144 to 480 relaxations from random starts, short hot dynamics, ligands placed anew and hops of anions. Only forms in which every ligand is whole and bonded to the reacting atom, and no other metal atom has moved by over 1.6 Å, were counted. Those counts include a deeper search, from new starts and with more moves of anions, for the surface with 2 PMe₃ on its Zn atom and the surface without its Zn atom and 2 F. The vacancy was also searched without the limit on moves, which gained 0.1 eV at most. Molecules' shapes and spins were searched with the learned potential OrbMol-v2. DFT relaxed the lowest one or few of each, and its own lowest is given. A lower form may exist.", "crystal": "The bulk crystal is ZnF₂ in the space group P4_2/mnm, relaxed in r²SCAN+rVV10, with a 5×5×7 mesh of k-points."}, "known_errors": ["This sort of step hasn't been checked against measurements on surfaces.", "A search with twice the effort and another seed led DFT to a form of one of the changed surfaces over 0.1 eV lower in 11 of 46 repeated cases (by up to 1.33 eV). Those repeats were made without any deeper search. On halides, slabs with 1.5 to 2.1 times the atoms changed 12 cases' energies by 0.076 eV on average (2.1% of their mean size), and by at most 0.22. VASP, on the same structures and where it found the same total moments, changed 26 cases' energies by 0.035 eV on average (1.3% of their mean size), and by at most 0.18. A finer k-mesh changed 24 cases' energies by 0.007 eV on average (0.2% of their mean size), and by at most 0.08.", "With two or more ligands on the atom, one search alone can miss a far lower form. ", "Molecules and crystals passed our check of the changes between like cases, against measured or tabulated enthalpies, which include the vibrations that these energies lack. r²SCAN+rVV10's mean errors, with their shares of the enthalpies' mean size, were 0.17 eV (5%) for 19 sublimations of halides, 0.10 eV (9%) for 13 gaseous dimers and adducts, 0.31 eV (33%) for 9 gas reactions that each exchange two to four F for Cl (half of it from InF₃ alone) and 0.33 eV (35%) for 4 reactions that form gaseous acetylacetonates. In the first two groups its values mostly lie above the enthalpies. On r²SCAN+rVV10's structures the four shares were 4, 8, 50 and 52% in HSE06-D3(BJ); 11, 10, 39 and 46% in rev-vdW-DF2; 43, 42, 41 and 53% in RPBE; 4, 5, 35 and 24% in ωB97M-V.", "Energies are electronic ones, extrapolated to no smearing, with no zero-point, thermal or entropy terms and no spin–orbit coupling. They hold for this slab and coverage, and the slab's size wasn't varied for this case.", "These are differences between minima. No barrier was calculated, nor any decomposition of the ligands, and each gas is the one written molecule, though some would condense or form larger ones."], "values": [{"quantity": "energy to take up the last ligand", "definition": "[the surface with 1 PMe₃ on its Zn atom] + PMe₃ → [the surface with 2 PMe₃ on its Zn atom]", "eV": {"r²SCAN+rVV10": -1.12, "HSE06-D3(BJ)": -1.23, "rev-vdW-DF2": -1.1, "RPBE": -0.59, "ωB97M-V": -1.04}, "agreement": "The 4 methods with dispersion agree on the sign, and span 0.19 eV, or 17% of r²SCAN+rVV10's value. RPBE, without dispersion, has the same sign as r²SCAN+rVV10."}, {"quantity": "energy for the atom to leave with its ligands", "definition": "[the surface with 2 PMe₃ on its Zn atom] → [the surface without its Zn atom and 2 F] + ZnF₂(PMe₃)₂", "eV": {"r²SCAN+rVV10": 3.55, "HSE06-D3(BJ)": 3.41, "rev-vdW-DF2": 3.04, "RPBE": 1.5, "ωB97M-V": 3.48}, "agreement": "The 4 methods with dispersion agree on the sign, and span 0.51 eV, or 14% of r²SCAN+rVV10's value. RPBE, without dispersion, has the same sign as r²SCAN+rVV10."}, {"quantity": "energy for the atom to leave as its plain halide", "definition": "[the starting surface] → [the surface without its Zn atom and 2 F] + ZnF₂", "eV": {"r²SCAN+rVV10": 2.56, "HSE06-D3(BJ)": 2.16, "rev-vdW-DF2": 1.79, "RPBE": 0.72, "ωB97M-V": 2.41}, "agreement": "The 4 methods with dispersion agree on the sign, and span 0.77 eV, or 30% of r²SCAN+rVV10's value. RPBE, without dispersion, has the same sign as r²SCAN+rVV10."}, {"quantity": "energy of the whole removal from this site", "definition": "[the starting surface] + 2 PMe₃ → [the surface without its Zn atom and 2 F] + ZnF₂(PMe₃)₂", "eV": {"r²SCAN+rVV10": 0.44, "HSE06-D3(BJ)": 0.2, "rev-vdW-DF2": 0.04, "RPBE": -0.47, "ωB97M-V": 0.57}, "agreement": "The 4 methods with dispersion agree on the sign, and span 0.53 eV, or 120% of r²SCAN+rVV10's value. RPBE, without dispersion, has the opposite sign to r²SCAN+rVV10."}, {"quantity": "energy of the whole removal from the bulk crystal", "definition": "[one Zn atom's share of the bulk crystal] + 2 PMe₃ → ZnF₂(PMe₃)₂", "eV": {"r²SCAN+rVV10": 0.73, "HSE06-D3(BJ)": 0.62, "rev-vdW-DF2": 0.42, "RPBE": 0.07, "ωB97M-V": 0.89}, "agreement": "The 4 methods with dispersion agree on the sign, and span 0.47 eV, or 64% of r²SCAN+rVV10's value. RPBE, without dispersion, has the same sign as r²SCAN+rVV10."}], "notes": ["In the search for the surface with 1 PMe₃ on its Zn atom, the learned potential met a form 0.35 eV below its own lowest, in which a ligand was no longer bonded to the reacting atom, and which DFT didn't calculate. That form was passed over, so the state may be metastable.", "In the search for the surface with 2 PMe₃ on its Zn atom, the learned potential met a form 0.56 eV below its own lowest, in which a ligand was no longer bonded to the reacting atom, and which DFT didn't calculate. That form was passed over, so the state may be metastable."], "states": {"about": "All of these are r²SCAN+rVV10's, unless a key names another method. An atom's number is its place in the cell, and a bonded neighbour is any atom within about 1.3 times the sum of the covalent radii. A slab's gap and edges are those of the whole thin slab at its k-points, surface states and underside included, so they aren't the material's own. Where a molecule has no bound empty level, its LUMO is a state of its box. The dipole is the whole cell's, and is positive where its positive end is on top. Numbers differ from state to state. Positions are those of the reacting atom, its ligands and their bonded neighbours, or of the atoms around a vacancy, with the vacuum along +z.", "each": [{"state": "the starting surface", "formula": "Zn₄₉F₉₈", "bonded_neighbours_Å": {"Zn145": "F146 1.90, F147 1.90, F131 2.05, F130 2.05, F100 2.15"}, "bonds_that_tie_it_to_the_surface_Å": {"Zn145": [1.9, 1.9, 2.05, 2.05, 2.15]}, "bader_charges_e": {"Zn145": 1.5}, "gap_eV": {"r²SCAN+rVV10": 3.8, "HSE06-D3(BJ)": 5.57}, "band_edges_from_the_vacuum_eV": {"r²SCAN+rVV10": {"highest_filled": -8.2, "lowest_empty": -4.39}, "HSE06-D3(BJ)": {"highest_filled": -9.48, "lowest_empty": -3.92}}, "dipole_e_Å": 0.12, "positions_Å": "F100 11.35 7.80 13.61; F130 13.14 6.45 15.10; F131 13.14 9.15 15.11; Zn145 11.72 7.80 15.73; F146 10.47 6.38 15.80; F147 10.47 9.23 15.80"}, {"state": "the surface with 1 PMe₃ on its Zn atom", "formula": "Zn₄₉PC₃H₉F₉₈", "other_starts_relaxed_by_dft_lie_higher_by_eV": [0.0, 0.0, 0.08], "bonded_neighbours_Å": {"Zn145": "F146 1.90, F147 1.95, F130 2.21, P148 2.29"}, "bonds_that_tie_it_to_the_surface_Å": {"Zn145": [1.9, 1.95, 2.21]}, "ligands'_bonds_to_metal_atoms_Å": ["PMe₃: P148–Zn145 2.29"], "rise_from_its_starting_place_Å": 0.38, "bader_charges_e": {"Zn145": 1.27, "P148": 1.82, "sum over the ligands": 0.37}, "gap_eV": {"r²SCAN+rVV10": 3.72, "HSE06-D3(BJ)": 4.91}, "dipole_e_Å": 1.25}, {"state": "the surface with 2 PMe₃ on its Zn atom", "formula": "Zn₄₉P₂C₆H₁₈F₉₈", "other_starts_relaxed_by_dft_lie_higher_by_eV": [0.0, 0.13, 0.38], "bonded_neighbours_Å": {"Zn145": "F147 1.91, F146 1.93, P148 2.33, P161 2.38"}, "bonds_that_tie_it_to_the_surface_Å": {"Zn145": [1.91, 1.93]}, "ligands'_bonds_to_metal_atoms_Å": ["PMe₃: P148–Zn145 2.33", "PMe₃: P161–Zn145 2.38"], "rise_from_its_starting_place_Å": 1.21, "bader_charges_e": {"Zn145": 1.08, "P148": 1.79, "P161": 1.76, "sum over the ligands": 0.62}, "gap_eV": {"r²SCAN+rVV10": 3.54, "HSE06-D3(BJ)": 4.62}, "band_edges_from_the_vacuum_eV": {"r²SCAN+rVV10": {"highest_filled": -5.82, "lowest_empty": -2.27}, "HSE06-D3(BJ)": {"highest_filled": -6.42, "lowest_empty": -1.8}}, "dipole_e_Å": 2.06, "positions_Å": "Zn145 10.75 7.76 16.94; F146 10.22 6.25 15.87; F147 10.33 9.29 15.87; P148 12.79 7.25 17.94; C149 12.96 5.45 18.05; C150 14.40 7.88 17.39; C151 12.73 7.79 19.68; H152 13.06 5.04 17.05; H153 13.83 5.19 18.66; H154 12.07 5.03 18.52; H155 14.35 8.96 17.26; H156 14.63 7.43 16.43; H157 15.15 7.61 18.13; H158 13.63 7.46 20.21; H159 12.68 8.88 19.72; H160 11.86 7.38 20.17; P161 8.83 7.89 18.34; C162 7.88 9.38 17.99; C163 7.72 6.50 18.03; C164 9.03 7.90 20.15; H165 7.57 9.38 16.94; H166 6.99 9.42 18.62; H167 8.49 10.26 18.17; H168 8.22 5.56 18.25; H169 7.43 6.48 16.97; H170 6.82 6.58 18.64; H171 8.05 7.99 20.63; H172 9.49 6.97 20.49; H173 9.65 8.73 20.47"}, {"state": "PMe₃", "formula": "PC₃H₉", "bader_charges_e": {"P1": 1.6}}, {"state": "the surface without its Zn atom and 2 F", "formula": "Zn₄₈F₉₆", "bonded_neighbours_Å": {"F100": "Zn43 2.00, Zn44 2.00, Zn24 2.08", "F130": "Zn24 1.93, Zn22 1.93", "F131": "Zn24 1.93, Zn26 1.93", "Zn43": "F87 1.96, F100 2.00, F97 2.00, F120 2.00, F123 2.00", "Zn44": "F91 1.96, F103 2.00, F100 2.00, F123 2.00, F126 2.00"}, "gap_eV": {"r²SCAN+rVV10": 3.8, "HSE06-D3(BJ)": 5.56}, "dipole_e_Å": -0.01, "positions_Å": "Zn43 9.97 6.24 13.81; Zn44 9.97 9.36 13.81; F100 11.21 7.80 13.89; F130 13.21 6.24 15.13; F131 13.22 9.36 15.13"}, {"state": "ZnF₂(PMe₃)₂", "formula": "ZnP₂C₆H₁₈F₂", "bonded_neighbours_Å": {"Zn1": "F3 1.87, F2 1.87, P4 2.34, P17 2.34"}, "bader_charges_e": {"Zn1": 1.1, "F2": -0.79, "F3": -0.79, "P4": 1.76, "P17": 1.76}, "homo_lumo_gap_eV": {"r²SCAN+rVV10": 5.27, "HSE06-D3(BJ)": 5.81}, "positions_Å": "Zn1 8.32 10.71 8.95; F2 7.61 11.22 7.31; F3 7.28 10.71 10.50; P4 9.61 12.45 9.82; C5 10.06 12.17 11.56; C6 8.39 13.79 9.90; C7 11.08 13.24 9.09; H8 9.18 11.73 12.04; H9 10.34 13.09 12.06; H10 10.88 11.46 11.63; H11 7.52 13.39 10.43; H12 8.78 14.66 10.42; H13 8.08 14.05 8.89; H14 11.92 12.54 9.08; H15 10.86 13.51 8.05; H16 11.37 14.13 9.64; P17 8.55 8.53 8.16; C18 9.26 8.48 6.49; C19 6.82 8.06 7.90; C20 9.28 7.09 9.01; H21 8.81 9.31 5.93; H22 9.05 7.54 5.99; H23 10.34 8.64 6.53; H24 6.73 7.10 7.40; H25 6.36 8.85 7.31; H26 6.31 8.02 8.87; H27 8.84 7.00 10.01; H28 9.10 6.17 8.46; H29 10.36 7.23 9.13"}, {"state": "ZnF₂", "formula": "ZnF₂", "bonded_neighbours_Å": {"Zn1": "F3 1.71, F2 1.71"}, "bader_charges_e": {"Zn1": 1.36, "F3": -0.68}}]}, "run_times": ["r²SCAN+rVV10 relaxation in our DFT code, with the learned potential PET-MAD choosing the steps, 11 runs (144 to 173 atoms): 62 to 299 s each on 16 vCPUs (AMD EPYC, Intel Xeon).", "r²SCAN+rVV10 single point in our DFT code, with a search for lower electronic states, 11 runs (144 to 173 atoms): 62 to 308 s each on 16 vCPUs (AMD EPYC, AMD EPYC 9755, Intel Xeon).", "search for low forms with the learned potential PET-MAD and D3(BJ), 8 runs (144 to 173 atoms): 1,301 to 5,389 s each on 16 vCPUs (AMD EPYC, Intel Xeon).", "rev-vdW-DF2 single point in our DFT code, with a search for lower electronic states, 5 runs (144 to 173 atoms): 79 to 203 s each on 16 vCPUs (AMD EPYC, Intel Xeon).", "RPBE single point in our DFT code, with a search for lower electronic states, 5 runs (144 to 173 atoms): 43 to 118 s each on 16 vCPUs (AMD EPYC, Intel Xeon).", "HSE06-D3(BJ) single point in our DFT code, with a search for lower electronic states, 4 runs (144 to 173 atoms): 328 to 1,294 s each on 16 vCPUs (AMD EPYC, Intel Xeon).", "ωB97M-V single point in our DFT code, with a search for lower electronic states, 3 runs (144 to 147 atoms): 1,286 to 1,938 s each on 16 vCPUs (AMD EPYC, Intel Xeon).", "HSE06-D3(BJ) single point in our DFT code, with a search for lower electronic states (160 atoms): 21 s on one H100.", "ωB97M-V single point in our DFT code, with a search for lower electronic states, 2 runs (160 to 173 atoms): 55 to 60 s each on one H100.", "a run of our DFT code that needed more memory (173 atoms): 1,416 s on 16 vCPUs (Intel Xeon 6975P-C).", "search for a molecule's low forms with the learned potential OrbMol-v2, 3 runs (3 to 29 atoms): 10 to 99 s each on 8 vCPUs (AMD EPYC, Intel Xeon).", "r²SCAN+rVV10 relaxation of a molecule in our DFT code, with the learned potential OrbMol-v2 choosing the steps, 3 runs (3 to 29 atoms): 16 to 89 s each on 16 vCPUs (AMD EPYC).", "r²SCAN+rVV10 single point of a molecule in our DFT code, with a search for lower electronic states, 2 runs (3 to 13 atoms): 30 to 38 s each on 8 vCPUs (AMD EPYC).", "rev-vdW-DF2 single point of a molecule in our DFT code, with a search for lower electronic states, 2 runs (3 to 13 atoms): 16 to 22 s each on 8 vCPUs (AMD EPYC).", "RPBE single point of a molecule in our DFT code, with a search for lower electronic states, 2 runs (3 to 13 atoms): 10 to 13 s each on 8 vCPUs (AMD EPYC).", "HSE06-D3(BJ) single point of a molecule in our DFT code, with a search for lower electronic states, 2 runs (3 to 13 atoms): 22 to 32 s each on 8 vCPUs (AMD EPYC).", "ωB97M-V single point of a molecule in our DFT code, with a search for lower electronic states, 2 runs (3 to 13 atoms): 60 to 83 s each on 8 vCPUs (AMD EPYC).", "r²SCAN+rVV10 single point of a molecule in our DFT code, with a search for lower electronic states (29 atoms): 68 s on 16 vCPUs (AMD EPYC).", "rev-vdW-DF2 single point of a molecule in our DFT code, with a search for lower electronic states (29 atoms): 56 s on 16 vCPUs (AMD EPYC).", "RPBE single point of a molecule in our DFT code, with a search for lower electronic states (29 atoms): 31 s on 16 vCPUs (AMD EPYC).", "HSE06-D3(BJ) single point of a molecule in our DFT code, with a search for lower electronic states (29 atoms): 18 s on one H200.", "ωB97M-V single point of a molecule in our DFT code, with a search for lower electronic states (29 atoms): 36 s on one H200.", "r²SCAN+rVV10 single point of the bulk crystal in our DFT code, with a search for lower electronic states (6 atoms): 3 s on 16 vCPUs (AMD EPYC).", "rev-vdW-DF2 single point of the bulk crystal in our DFT code, with a search for lower electronic states (6 atoms): 4 s on 16 vCPUs (AMD EPYC).", "RPBE single point of the bulk crystal in our DFT code, with a search for lower electronic states (6 atoms): 3 s on 16 vCPUs (AMD EPYC).", "HSE06-D3(BJ) single point of the bulk crystal in our DFT code, with a search for lower electronic states (6 atoms): 47 s on 16 vCPUs (AMD EPYC).", "ωB97M-V single point of the bulk crystal in our DFT code, with a search for lower electronic states (6 atoms): 15 s on one H200."]}